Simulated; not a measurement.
{"step": "Si–Si + H₂O → Si–OH + H–Si", "site": "a vacancy of O", "place": "6.0 Å into the amorphous SiO₂ from interface 1, monoclinic HfO₂(001) under amorphous SiO₂", "stack": "monoclinic HfO₂(001) on amorphous SiO₂", "series": ["the reactions of one O vacancy (at O257, a vacancy of O) in a stack of monoclinic HfO₂(001) on amorphous SiO₂, by the reagent", "the step Si–Si + H₂O → Si–OH + H–Si, at the O vacancy of amorphous SiO₂ in a stack of monoclinic HfO₂(001) on amorphous SiO₂, by its depth at interface 1, monoclinic HfO₂(001) under amorphous SiO₂"], "model": "The clean cell has 267 atoms and is 11.5 × 11.6 Å in the plane. It repeats 13 Å of monoclinic HfO₂ and 14 Å of amorphous SiO₂, with no vacuum. The periodic stack has 13 Å of monoclinic HfO₂(001), at its own lattice, and 14 Å of amorphous SiO₂, with two abrupt interfaces and no hydrogen. The glass was melted and quenched between the crystal's faces, with springs to keep the crystal whole, on the learned potential NEP89, and then annealed on the learned potential PET-MAD, while a restraint kept the layers from polarising along the normal. This one was chosen from 8 that r²SCAN relaxed, by their energies, gaps, built-in fields and odd coordinations. r²SCAN aged it by keeping whichever of 377 local disturbances lowered it, and relaxed its atoms and its period. It is one model of many possible local structures.", "method": "Plane-wave PAW DFT in our DFT code, with waves that fade out about a cutoff of 510 eV and end at 561, the one k-point (¼, ¼, ¼) and 0.01 eV of Gaussian smearing. A model of springs sketched routes for this step, with its possible partners and the sides from which they meet. A learned potential followed those, and proposed 4 routes. The meta-GGA r²SCAN took a single point at each one's top, and relaxed the ends of each, with all atoms free in a fixed lattice. It ran a climbing-image nudged elastic band of five inner images on 3 of them, and the one with about the lowest top is given, with a preference for the named bonds and for low ends. The screened hybrid HSE06 then relaxed that route's ends and band again. The values in the double range-separated hybrid HISS are single points on HSE06's structures. The values in r²SCAN+rVV10 and the GGA RPBE are single points on r²SCAN's structures. The periodic images of each stage's fitted dipole are removed by this study's own model of layered dielectrics. Every functional's start, top and end were solved with a search for lower electronic states. This is one step at one site of one model, and another mechanism can be lower. The energies have no vibrations, tunnelling or temperature.", "known_errors": "Against 10 measured activation energies of H₂'s reaction with dangling bonds and of the H's loss, with zero-point terms, HSE06 was 0.35 eV off on average (16% of their size). That missed our marks, but beat predicting no change between like cases. The others' mean misses were: HISS 0.36 eV (17%), r²SCAN 0.39 eV (18%). At the Si and Ge of a channel, its barriers counted from H₂ in the gas were on average 0.33 eV too low (21%), and its energies to free an H atom 0.48 eV too high (18%). Some of the measured barriers count from H₂ dissolved in the oxide, which could move that first error by 0.1 eV (6%) either way. Those are all in Si, SiGe, SiC or SiO₂, and no other material's, passivant's or step's energy was checked. In 162 cases drawn at random, a wider search from another seed found a top over 0.1 eV lower in r²SCAN for 11, by up to 1.05 eV (65% of its barrier). In 124 cases, VASP's r²SCAN barrier on the same structures differed by 0.01 eV on average (0.9%). A site alone was relaxed once from the clean stack's structure, with no search for lower forms. ", "notes": ["In HSE06 and r²SCAN an atom over 5 Å away moves by over 0.4 Å between the ends, so the energies may include a change in the stack itself."], "conventions": "The reaction energy is the end's less the start's. Each is this route's own local minimum, with the reactants or the products side by side, and their lowest form can lie well under it. Atoms keep their numbers in the clean stack, but for added ones and the site's own H, which follow those, and z runs across the layers. Each near atom is given in one periodic image, so a bond may cross the cell's edge. An IAO charge is an atom's charge in our DFT code's intrinsic atomic orbitals.", "bonds_in_HSE06": {"broken": ["Si165–Si176", "O268–H270"], "formed": ["Si165–O268", "Si176–H270"]}, "barrier_eV": {"HSE06": 1.89, "HISS": 2.07, "r²SCAN": 1.81, "r²SCAN+rVV10": 1.8, "RPBE": 1.77}, "reverse_barrier_eV": {"HSE06": 2.42, "HISS": 2.7, "r²SCAN": 2.48, "r²SCAN+rVV10": 2.45, "RPBE": 2.28}, "reaction_energy_eV": {"HSE06": -0.53, "HISS": -0.63, "r²SCAN": -0.66, "r²SCAN+rVV10": -0.66, "RPBE": -0.51}, "eV over the neutral site alone and H₂O in the gas": {"start": {"HSE06": -0.02, "HISS": -0.08, "r²SCAN": -0.23, "r²SCAN+rVV10": -0.43, "RPBE": 0.35}, "top": {"HSE06": 1.88, "HISS": 1.99, "r²SCAN": 1.58, "r²SCAN+rVV10": 1.37, "RPBE": 2.12}, "end": {"HSE06": -0.55, "HISS": -0.71, "r²SCAN": -0.89, "r²SCAN+rVV10": -1.08, "RPBE": -0.16}}, "agreement_of_the_functionals": {"spread_of_the_barrier": "0.30 eV, or 16% of HSE06's barrier", "all_give_the_reaction_energy_one_sign": true}, "paths": {"HSE06": {"distance_along_it_angstrom": [0.0, 0.39, 1.77, 3.24, 4.88, 6.05, 7.44], "uncorrected_energy_eV": [0.0, 0.01, 0.12, 0.4, 1.89, -0.16, -0.53], "lengths_angstrom": {"Si165–Si176": [2.32, 2.33, 2.33, 2.36, 2.73, 3.12, 3.29], "Si165–O268": [4.04, 3.76, 2.88, 2.22, 1.8, 1.65, 1.63], "Si176–H270": [4.01, 3.92, 3.51, 2.97, 1.86, 1.43, 1.45], "O268–H270": [0.96, 0.96, 0.96, 0.97, 1.12, 1.97, 2.28]}}, "r²SCAN": {"distance_along_it_angstrom": [0.0, 1.69, 3.33, 4.79, 6.53, 7.57, 8.58], "uncorrected_energy_eV": [0.0, 0.12, 0.47, 1.81, -0.58, -0.63, -0.66], "lengths_angstrom": {"Si165–Si176": [2.33, 2.34, 2.37, 2.71, 3.24, 3.35, 3.32], "Si165–O268": [3.95, 2.86, 2.17, 1.82, 1.64, 1.63, 1.63], "Si176–H270": [4.01, 3.54, 2.86, 1.86, 1.44, 1.45, 1.45], "O268–H270": [0.96, 0.96, 0.97, 1.13, 2.22, 2.38, 2.3]}}}, "hydrogen's_vibrations_in_r²SCAN": {"moving_atoms_with_all_others_held": ["H270"], "harmonic_modes_per_cm": {"start": [411, 1167, 3685], "top": ["1036i", 1071, 1781], "end": [837, 974, 2386]}, "zero_point_energy_to_add_eV": {"barrier": {"H": -0.149, "D": -0.106}, "reverse_barrier": {"H": -0.083, "D": -0.059}, "reaction_energy": {"H": -0.066, "D": -0.047}}}, "rates": {"about": "Estimates as (kT/h) exp(−barrier/kT), with any zero-point term above, and with no entropy or tunnelling. They are for atoms that already lie as at that end, so the supply of a reactant isn't in them. A barrier under 0.15 eV has none, nor has a path with no top between its ends, or an end that is held or that lies over a dip. The isotope ratio is from the harmonic partition functions of the modes above. An error of 0.1 eV is a factor of 18 at 125 °C, and of 6 at 400 °C.", "forward at 125 °C": {"log10_per_second": {"HSE06": -9.1, "HISS": -11.4, "r²SCAN": -8.1, "r²SCAN+rVV10": -8.0, "RPBE": -7.6}, "spread_in_decades": 3.8, "rate_over_that_with_D_for_every_moving_H": 4.2}, "forward at 400 °C": {"log10_per_second": {"HSE06": 0.1, "HISS": -1.2, "r²SCAN": 0.7, "r²SCAN+rVV10": 0.8, "RPBE": 1.0}, "spread_in_decades": 2.2, "rate_over_that_with_D_for_every_moving_H": 2.5}, "reverse at 125 °C": {"log10_per_second": {"HSE06": -16.7, "HISS": -20.2, "r²SCAN": -17.4, "r²SCAN+rVV10": -17.0, "RPBE": -14.9}, "spread_in_decades": 5.3, "rate_over_that_with_D_for_every_moving_H": 2.2}, "reverse at 400 °C": {"log10_per_second": {"HSE06": -4.3, "HISS": -6.4, "r²SCAN": -4.8, "r²SCAN+rVV10": -4.6, "RPBE": -3.3}, "spread_in_decades": 3.1, "rate_over_that_with_D_for_every_moving_H": 1.7}}, "electrons_in_HSE06": {"gap of monoclinic HfO₂, eV": 5.68, "start": {"iao_charges": {"O268": -0.8, "H269": 0.4, "H270": 0.38, "Si176": 1.37, "Si165": 1.41}, "localised orbitals over the valence edge of monoclinic HfO₂": [{"eV": 0.1, "spin": "both", "filling": 1.0, "largest_shares": {"O268": 0.71}}, {"eV": 0.6, "spin": "both", "filling": 1.0, "largest_shares": {"Si176": 0.25, "Si165": 0.23, "O221": 0.1, "O201": 0.09}}]}, "top": {"iao_charges": {"O268": -0.72, "H269": 0.42, "H270": 0.25, "Si176": 1.24, "Si165": 1.66}, "localised orbitals over the valence edge of monoclinic HfO₂": [{"eV": 1.78, "spin": "both", "filling": 1.0, "largest_shares": {"Si176": 0.23, "H270": 0.22, "O268": 0.09, "O222": 0.08}}]}, "end": {"iao_charges": {"O268": -0.86, "H269": 0.41, "H270": -0.19, "Si176": 1.58, "Si165": 1.82}, "localised orbitals over the valence edge of monoclinic HfO₂": [{"eV": -0.25, "spin": "both", "filling": 1.0, "largest_shares": {"H270": 0.27, "O210": 0.12, "O201": 0.11, "O268": 0.11}}]}}, "ends_in_HSE06": {"start": [{"atom": "O268", "bonds_angstrom": {"H269": 0.958, "H270": 0.959}, "bond_angles_degrees": [105.8]}, {"atom": "H269", "bonds_angstrom": {"O268": 0.958}}, {"atom": "H270", "bonds_angstrom": {"O268": 0.959}}, {"atom": "Si176", "bonds_angstrom": {"O210": 1.623, "O201": 1.636, "O222": 1.641, "Si165": 2.325}, "bond_angles_degrees": [94.9, 106.0, 107.0, 110.6, 113.2, 124.8]}, {"atom": "Si165", "bonds_angstrom": {"O246": 1.613, "O231": 1.629, "O221": 1.649, "Si176": 2.325}, "bond_angles_degrees": [92.7, 108.7, 109.2, 109.9, 111.6, 123.5]}], "end": [{"atom": "O268", "bonds_angstrom": {"H269": 0.961, "Si165": 1.629}, "bond_angles_degrees": [118.0]}, {"atom": "H269", "bonds_angstrom": {"O268": 0.961}}, {"atom": "H270", "bonds_angstrom": {"Si176": 1.45}}, {"atom": "Si176", "bonds_angstrom": {"H270": 1.45, "O210": 1.596, "O201": 1.616, "O222": 1.638}, "bond_angles_degrees": [103.3, 108.7, 109.4, 110.0, 110.5, 114.6]}, {"atom": "Si165", "bonds_angstrom": {"O221": 1.627, "O268": 1.629, "O231": 1.634, "O246": 1.634}, "bond_angles_degrees": [103.2, 107.3, 109.2, 110.6, 113.3, 113.4]}]}, "near_atoms_in_HSE06_angstrom": {"start": {"H270": [-1.45, -1.44, 1.57], "O268": [-2.28, -1.39, 1.1], "Si176": [1.14, 1.29, 0.16], "H269": [-2.78, -0.69, 1.52], "Si165": [-0.43, 1.05, -1.53], "O198": [0.33, -0.97, 2.31], "O222": [0.41, 1.61, 1.59], "O231": [0.1, -0.06, -2.59], "O210": [2.31, 0.21, 0.49], "Si156": [0.15, 0.57, 2.8], "O221": [-0.18, 2.59, -2.09], "O246": [-2.01, 0.84, -1.26], "O201": [1.87, 2.6, -0.5], "O225": [-0.72, -3.39, -0.1], "Si186": [-0.15, -1.54, -3.16], "O192": [-1.32, -2.24, -2.31], "O132": [-1.32, 0.68, 3.4], "Si168": [1.42, -2.12, 2.67], "Si167": [1.33, 3.2, -1.92], "O224": [1.06, -3.4, 1.79], "Si154": [3.37, -0.07, 1.69], "Si175": [-3.51, 1.29, -0.89], "O250": [-4.25, 0.25, 0.11], "O218": [1.22, -2.41, -3.24], "O254": [-3.45, 2.71, -0.15], "O150": [3.36, 1.19, 2.75], "O235": [-3.28, -3.47, -0.99], "O256": [4.43, 1.88, -2.73], "O262": [-3.07, -0.53, 4.7], "Si185": [-5.57, -0.67, -0.06], "O190": [-3.64, -4.08, 1.54], "O206": [-5.18, -2.18, 0.27], "Si162": [-4.39, -3.58, 0.18], "O194": [-2.51, 2.3, -4.67]}, "top, those over 0.1 Å from the start": {"H270": [0.0, 0.0, 0.0], "O268": [-1.12, -0.04, -0.09], "Si176": [1.38, 1.24, 0.19], "H269": [-1.72, -0.8, -0.11], "Si165": [-0.73, 0.98, -1.52], "O198": [0.47, -0.88, 2.26], "O222": [0.71, 1.7, 1.66], "O231": [-0.02, -0.06, -2.56], "O210": [2.65, 0.3, 0.55], "Si156": [0.29, 0.64, 2.8], "O221": [-0.25, 2.53, -1.81], "O246": [-2.34, 1.12, -1.86], "O201": [2.01, 2.53, -0.59], "O225": [-0.82, -3.35, -0.08], "O132": [-1.2, 0.76, 3.36], "Si154": [3.59, -0.09, 1.8], "Si175": [-3.69, 1.33, -1.02], "O250": [-4.1, 0.01, -0.15], "O254": [-3.51, 2.58, -0.03], "O150": [3.56, 1.1, 2.92], "O256": [4.01, 1.64, -2.76], "O262": [-3.03, -0.4, 4.64], "O206": [-5.23, -2.29, 0.25], "Si162": [-4.44, -3.68, 0.13]}, "end, those over 0.1 Å from the start": {"H270": [1.02, 0.32, -0.71], "O268": [-1.18, 0.47, -0.14], "Si176": [1.65, 1.26, 0.19], "H269": [-2.01, 0.06, 0.12], "Si165": [-1.06, 1.06, -1.65], "O198": [0.51, -0.93, 2.18], "O222": [0.76, 1.62, 1.52], "O231": [-0.26, 0.02, -2.62], "O210": [2.98, 0.5, 0.65], "Si156": [0.33, 0.6, 2.69], "O221": [-0.28, 2.49, -1.73], "O246": [-2.62, 1.28, -2.09], "O201": [2.04, 2.6, -0.61], "Si186": [-0.29, -1.5, -3.15], "O192": [-1.44, -2.27, -2.32], "O132": [-1.15, 0.74, 3.29], "Si168": [1.54, -2.1, 2.61], "Si167": [1.2, 3.16, -1.89], "Si154": [3.76, -0.09, 1.91], "Si175": [-3.89, 1.43, -1.09], "O250": [-4.1, 0.07, -0.22], "O218": [1.13, -2.33, -3.16], "O254": [-3.61, 2.65, -0.1], "O150": [3.72, 1.05, 3.08], "O235": [-3.3, -3.59, -1.0], "O256": [3.74, 1.31, -2.79], "O262": [-3.02, -0.33, 4.61], "Si185": [-5.48, -0.78, -0.06], "O206": [-5.13, -2.3, 0.26], "Si162": [-4.42, -3.72, 0.15]}}, "other_routes_in_r²SCAN": ["Its top lies 0.10 eV over the given one's.", "Its top lies 0.19 eV over the given one's."], "run_times": ["r²SCAN relaxation in our DFT code (267 atoms): 128 s on 16 vCPUs (AMD EPYC).", "r²SCAN single point with a search for lower states in our DFT code, 5 runs (266 to 269 atoms): 174 to 493 s each on 32 vCPUs (AMD EPYC, Intel Xeon).", "sketches of the reaction's routes from a model of springs: 4 s on 2 vCPUs (AMD EPYC).", "searches for saddles and their ends with a learned potential, and not DFT (269 atoms): 137 s on one shared H100.", "r²SCAN single point in our DFT code, 4 runs (269 atoms): 114 to 139 s each on 16 vCPUs (AMD EPYC, Intel Xeon, Intel Xeon 6975P-C).", "r²SCAN relaxation of a reaction's end in our DFT code, 9 runs (266 to 269 atoms): 234 to 667 s each on 16 vCPUs (AMD EPYC 9755, AMD EPYC 9R45, Intel Xeon, Intel Xeon 6975P-C, Intel Xeon Platinum 8375C).", "r²SCAN elastic band in our DFT code, 3 runs (269 atoms): 1,192 to 2,074 s each on 32 vCPUs (AMD EPYC, Intel Xeon).", "HSE06 relaxation in our DFT code (267 atoms): 445 s on 32 vCPUs (AMD EPYC).", "HSE06 single point with a search for lower states in our DFT code (267 atoms): 61 s on one H200.", "HSE06 relaxation of a reaction's end in our DFT code, 3 runs (266 to 269 atoms): 19 to 22 s each on one H100.", "HSE06 elastic band in our DFT code (269 atoms): 202 s on one H100.", "HSE06 single point with a search for lower states in our DFT code, 4 runs (266 to 269 atoms): 64 to 68 s each on one H100.", "HISS single point with a search for lower states in our DFT code, 4 runs (266 to 269 atoms): 81 to 86 s each on one H100.", "HISS single point with a search for lower states in our DFT code (267 atoms): 89 s on one H200.", "RPBE single point with a search for lower states in our DFT code, 5 runs (266 to 269 atoms): 93 to 225 s each on 32 vCPUs (AMD EPYC, AMD EPYC 9755, Intel Xeon).", "r²SCAN+rVV10 single point with a search for lower states in our DFT code, 5 runs (266 to 269 atoms): 117 to 408 s each on 32 vCPUs (AMD EPYC, AMD EPYC 9755, Intel Xeon).", "r²SCAN displacements of hydrogen in our DFT code, 3 runs (269 atoms): 281 to 549 s each on 16 vCPUs (AMD EPYC, Intel Xeon)."]}